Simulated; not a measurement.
{"formula": "Sn3Sb2As", "space_group": "I4/mmm", "property": "Mössbauer parameters", "of": {"nucleus": "119Sn"}, "method": {"name": "r²SCAN+rVV10", "program": "dft", "known_error": "In our tests its isomer shifts missed 27 measured ones by 0.12 mm/s on average, and its splittings were typically a quarter off, and too large for tin(II)."}, "notes": ["The parameters are for atoms at rest. Velocities are for the γ ray of 23.87 keV. The splitting has the sign of eQVzz, for the excited level's tabulated quadrupole moment Q of −132 mb (Stone, IAEA, INDC(NDS)-0833, 2021). A site's number counts its element's sites in the structure's order.", "The isomer shift is against CaSnO₃ or SnO₂, from the density at the nucleus by a straight line that is fitted to the measured shifts of 27 sites. How well it ranks similar crystals hasn't been tested.", "Spin–orbit coupling is left out, which can move the gradients at and beside Sn and Sb. In our tests it moved some heavy elements' by next to nothing, and Bi's in Bi₂Se₃ by over half."], "structure": {"cell": {"a": 4.239, "c": 17.926}, "sites": [["Sn", "2a", 0, 0, 0], ["Sn", "4e", 0, 0, 0.3422], ["Sb", "4e", 0, 0, 0.168], ["As", "2b", 0, 0, 0.5]], "relaxed_in": "r²SCAN+rVV10", "starting_structure": "a calculated one from the Alexandria database"}, "values": {"sites": {"Sn1": {"isomer_shift_mm_per_s": 2.63, "quadrupole_splitting_mm_per_s": 0.68, "Vzz_1e21_V_per_m2": -8.17, "asymmetry": 0, "Vzz_axis": "along c (towards a neighbouring Sb)"}, "Sn2": {"isomer_shift_mm_per_s": 2.47, "quadrupole_splitting_mm_per_s": -0.3, "Vzz_1e21_V_per_m2": 3.66, "asymmetry": 0, "Vzz_axis": "along c (along its bonds to As and Sb)"}}, "mean_isomer_shift_mm_per_s": 2.52}, "ground_state": {"method": "r²SCAN+rVV10", "program": "dft", "energy_above_hull_meV_per_atom": 29, "magnetic_order": "none"}, "notes_on_the_results": {"notes": ["By Löwdin's projections, Sn1's valence shell holds 1.63 s and 2.13 p electrons, of which the p orbital along the axis of Vzz holds 0.76 electrons, and the two across it 0.69 each on average; Sn2's valence shell holds 1.57 s and 2.31 p electrons, of which the p orbital along the axis of Vzz holds 0.75 electrons, and the two across it 0.78 each on average. These counts move charge from anions to cations, so they compare only between sites with like neighbours, and to about 0.03 electron. In our tests an imbalance of under 0.2 electron followed the gradient poorly. In a few test crystals an s electron was worth about +3.6 mm/s of shift, and a p electron −0.4."]}, "run_times": {"this_property": ["r²SCAN+rVV10 single point with electric field gradients (6 atoms, 2,352 k-points): 9 s on 16 vCPUs (AMD EPYC).", "r²SCAN+rVV10 single point with electric field gradients (6 atoms, 1,125 k-points): 20 s on 4 vCPUs (AMD EPYC).", "r²SCAN+rVV10 single point (6 atoms, 576 k-points): 19 s on 4 vCPUs (AMD EPYC).", "Together these used 5.0 vCPU-minutes."]}}